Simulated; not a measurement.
{"material": "β-AlGaO₃/β-AlIn₀.₅Ga₀.₅O₃ on β-Ga₂O₃(−201)", "family": "junctions of β-Ga₂O₃'s alloys", "design": {"substrate": "beta-Ga2O3", "face": "-201", "first": "beta-AlGaO3", "second": "beta-AlIn0.5Ga0.5O3"}, "junction": "β-AlGaO₃/β-AlIn₀.₅Ga₀.₅O₃ on β-Ga₂O₃(−201)", "structure": "β-gallia", "substrate": "β-Ga₂O₃", "face": "(−201)", "method": {"program": "dft", "version": "0.2.0 for most permittivities and relaxations of superlattices", "settings": "PAW at 520 eV. Each layer is relaxed in r²SCAN as a strained bulk crystal. Its band edges are those of a dielectric-dependent hybrid, which is PBE0 with its share of exact exchange set once to the inverse of the layer's electronic permittivity in r²SCAN. r²SCAN adds the shifts from a finer k-mesh and from spin–orbit coupling. The potentials at the atoms of an r²SCAN superlattice line up the two layers, whose middles are held while the interfaces relax, and the barriers are the mean of its two interfaces'."}, "check_against_measurements": {"summary": "The barrier for electrons was compared with 10 measured junctions of β-(Al,Ga)₂O₃ on β-Ga₂O₃ (Bhuiyan et al., 2020, 2021 and 2023; Wakabayashi et al., 2018), each a valence offset from photoemission plus measured gaps, with up to 52% Al, which was rounded to eighths. Its mean error was 0.07 eV in a value and 0.12 eV in a change between two junctions, but nine of the ten come from one laboratory and are uncertain by 0.15 to 0.2 eV, and four are on (100), which isn't offered here since its calculated value depends by up to 0.2 eV on where the alloy's cell is cut. The barrier for holes, on which the type of alignment rests, failed its check, and the face's effect, alloys with In or more Al, other substrates and the gaps are unchecked.", "properties": {"barrier for electrons": {"bar": "met", "least_change_taken_as_resolved": "0.2 eV"}}, "failed": {"barrier for holes": "an error in a change of 0.133 eV, against a bar of 0.06 and 0.125 for predicting no change"}}, "warnings": "An alloy is one small ordered cell, the interfaces are undoped, and the atoms don't vibrate. Whether a layer could be grown, or would relax its strain, separate or take another structure, is untested.", "definitions": "The barrier for electrons is the second layer's conduction edge less the first's, and that for holes is the first's valence edge less the second's. Of the four methods, the last is the result, and the only one that the check against measurements speaks of. The substrate only sets the lattice in the plane. Strain is positive under tension, against a lattice that in an alloy is interpolated linearly between calculated ones.", "barriers_from_the_first_layer_into_the_second_eV": {"r²SCAN": {"electrons": -0.442, "holes": -0.365}, "HSE06": {"electrons": -0.48, "holes": -0.373}, "dielectric-dependent hybrid": {"electrons": -0.52, "holes": -0.407}, "that hybrid with spin–orbit coupling": {"electrons": -0.52, "holes": -0.406}}, "calculated_alignment": "straddling (type I)", "layers": [{"material": "β-AlGaO₃", "is_an_ordered_model_of_an_alloy": true, "strains_along_the_cell_vectors_in_the_plane_percent": [1.9, 2.19], "principal_strains_in_the_plane_percent": [1.9, 2.19], "strain_along_the_growth_percent": -1.43, "mean_bonds_A": {"Al–O": 1.955, "Ga–O in tetrahedra": 1.854}, "electronic_permittivity_r2scan": 3.38, "share_of_exact_exchange": 0.296, "orbitals_of_the_edges_r2scan": {"valence": {"O 2p": 0.984, "Ga 3d": 0.009}, "conduction": {"O 2s": 0.307, "O 2p": 0.055, "Al 3s": 0.213, "Ga 4s": 0.422}}, "gap_eV": {"r²SCAN": 3.721, "HSE06": 4.841, "dielectric-dependent hybrid": 6.053, "that hybrid with spin–orbit coupling": 6.054}, "structure_before_relaxing_A": {"symbols": ["O", "O", "O", "O", "O", "O", "O", "O", "O", "O", "O", "O", "Al", "Al", "Al", "Al", "Ga", "Ga", "Ga", "Ga"], "cell": [[14.736743, 0.0, 0.0], [0.0, 3.039, 0.0], [3.330335, 0.0, 4.558076]], "positions": [[3.272139, 0.0, 0.989102], [10.640511, 1.5195, 0.989102], [13.037854, 0.0, 1.002777], [5.669483, 1.5195, 1.002777], [8.191964, 0.0, 1.20789], [15.560335, 1.5195, 1.20789], [9.875115, 0.0, 3.350186], [2.506743, 1.5195, 3.350186], [5.029224, 0.0, 3.555299], [12.397596, 1.5195, 3.555299], [14.794939, 0.0, 3.568973], [7.426567, 1.5195, 3.568973], [5.030475, 0.0, 0.027348], [12.398847, 1.5195, 0.027348], [13.036604, 0.0, 4.530727], [5.668232, 1.5195, 4.530727], [14.692616, 0.0, 1.754859], [7.324244, 1.5195, 1.754859], [3.374463, 0.0, 2.803217], [10.742835, 1.5195, 2.803217]]}, "structure_after_relaxing_A": {"symbols": ["O", "O", "O", "O", "O", "O", "O", "O", "O", "O", "O", "O", "Al", "Al", "Al", "Al", "Ga", "Ga", "Ga", "Ga"], "cell": [[14.736743, 0.0, 0.0], [0.0, 3.039, 0.0], [3.449676, 0.0, 4.547527]], "positions": [[3.325463, -0.0, 0.968839], [10.693835, 1.5195, 0.968839], [13.058429, -0.0, 0.946653], [5.690057, 1.5195, 0.946653], [8.270512, -0.0, 1.162664], [15.638884, 1.5195, 1.162664], [9.915907, -0.0, 3.384862], [2.547535, 1.5195, 3.384862], [5.12799, -0.0, 3.600874], [12.496362, 1.5195, 3.600874], [14.860956, -0.0, 3.578687], [7.492584, 1.5195, 3.578687], [5.008453, -0.0, 0.016292], [12.376825, 1.5195, 0.016292], [13.177966, -0.0, 4.531235], [5.809594, 1.5195, 4.531235], [14.737211, -0.0, 1.708095], [7.368839, 1.5195, 1.708095], [3.449208, -0.0, 2.839431], [10.81758, 1.5195, 2.839431]]}}, {"material": "β-AlIn₀.₅Ga₀.₅O₃", "is_an_ordered_model_of_an_alloy": true, "strains_along_the_cell_vectors_in_the_plane_percent": [-1.62, -0.95], "principal_strains_in_the_plane_percent": [-1.62, -0.95], "strain_along_the_growth_percent": 1.44, "mean_bonds_A": {"In–O": 2.127, "Al–O": 1.968, "Al–O in tetrahedra": 1.788, "Ga–O in tetrahedra": 1.829}, "electronic_permittivity_r2scan": 3.44, "share_of_exact_exchange": 0.291, "orbitals_of_the_edges_r2scan": {"valence": {"O 2p": 0.97, "Al 3p": 0.018}, "conduction": {"O 2s": 0.264, "O 2p": 0.135, "In 5s": 0.232, "In 5p": 0.024, "Al 3s": 0.102, "Al 3p": 0.01, "Ga 4s": 0.229}}, "gap_eV": {"r²SCAN": 2.914, "HSE06": 3.988, "dielectric-dependent hybrid": 5.126, "that hybrid with spin–orbit coupling": 5.128}, "structure_before_relaxing_A": {"symbols": ["O", "O", "O", "O", "O", "O", "O", "O", "O", "O", "O", "O", "In", "Al", "In", "Al", "Al", "Ga", "Al", "Ga"], "cell": [[14.736743, 0.0, 0.0], [0.0, 3.039, 0.0], [3.468076, 0.0, 4.728892]], "positions": [[3.302029, 0.0, 1.02617], [10.670401, 1.5195, 1.02617], [13.068157, 0.0, 1.040356], [5.699786, 1.5195, 1.040356], [8.228465, 0.0, 1.253156], [15.596837, 1.5195, 1.253156], [9.976354, 0.0, 3.475736], [2.607983, 1.5195, 3.475736], [5.136662, 0.0, 3.688536], [12.505033, 1.5195, 3.688536], [14.90279, 0.0, 3.702723], [7.534418, 1.5195, 3.702723], [5.031301, 0.0, 0.028373], [12.399673, 1.5195, 0.028373], [13.173518, 0.0, 4.700519], [5.805146, 1.5195, 4.700519], [14.745646, 0.0, 1.820624], [7.377274, 1.5195, 1.820624], [3.459173, 0.0, 2.908269], [10.827545, 1.5195, 2.908269]]}, "structure_after_relaxing_A": {"symbols": ["O", "O", "O", "O", "O", "O", "O", "O", "O", "O", "O", "O", "In", "Al", "In", "Al", "Al", "Ga", "Al", "Ga"], "cell": [[14.736743, 0.0, 0.0], [0.0, 3.039, 0.0], [3.424913, 0.0, 4.759716]], "positions": [[3.081755, -0.0, 1.149091], [10.918214, 1.5195, 0.984015], [13.233516, 0.0, 0.891192], [5.628904, 1.5195, 1.2705], [8.149829, -0.0, 1.345905], [15.51059, 1.5195, 1.293833], [10.011827, 0.0, 3.413811], [2.651066, 1.5195, 3.465883], [4.928141, -0.0, 3.868524], [12.532752, 1.5195, 3.489216], [15.079901, 0.0, 3.610625], [7.243443, 1.5195, 3.775701], [4.948573, -0.0, 0.042468], [12.594672, 1.5195, -0.066787], [13.213083, 0.0, 4.717248], [5.566984, 1.5195, 4.826503], [14.769479, 0.0, 1.810564], [7.293885, 1.5195, 1.936476], [3.392178, -0.0, 2.949153], [10.867772, 1.5195, 2.823241]]}}], "superlattice": {"thicknesses_A": {"β-AlGaO₃": 13.6, "β-AlIn₀.₅Ga₀.₅O₃": 14.3}, "atoms_held": [1, 4, 7, 10, 13, 16, 19, 22, 25, 28, 31, 34, 37, 40, 43, 46, 49, 52, 55, 58, 61, 64, 67, 70, 73, 76, 79, 82, 85, 88, 91, 94, 97, 100, 103, 106, 109, 112, 115, 118], "structure_before_relaxing_A": {"symbols": ["O", "O", "O", "O", "O", "O", "O", "O", "O", "O", "O", "O", "O", "O", "O", "O", "O", "O", "O", "O", "O", "O", "O", "O", "O", "O", "O", "O", "O", "O", "O", "O", "O", "O", "O", "O", "Al", "Al", "Al", "Al", "Al", "Al", "Al", "Al", "Al", "Al", "Al", "Al", "Ga", "Ga", "Ga", "Ga", "Ga", "Ga", "Ga", "Ga", "Ga", "Ga", "Ga", "Ga", "O", "O", "O", "O", "O", "O", "O", "O", "O", "O", "O", "O", "O", "O", "O", "O", "O", "O", "O", "O", "O", "O", "O", "O", "O", "O", "O", "O", "O", "O", "O", "O", "O", "O", "O", "O", "In", "In", "In", "Al", "Al", "Al", "In", "In", "In", "Al", "Al", "Al", "Al", "Al", "Al", "Ga", "Ga", "Ga", "Al", "Al", "Al", "Ga", "Ga", "Ga"], "cell": [[14.736743, 0.0, 0.0], [0.0, 3.039, 0.0], [5.887024, 0.0, 27.921729]], "positions": [[3.325463, 0.0, 0.968839], [6.775139, 0.0, 5.516366], [10.224815, 0.0, 10.063893], [10.693835, 1.5195, 0.968839], [14.143511, 1.5195, 5.516366], [2.856444, 1.5195, 10.063893], [13.058429, 0.0, 0.946653], [1.771362, 0.0, 5.49418], [5.221038, 0.0, 10.041707], [5.690057, 1.5195, 0.946653], [9.139733, 1.5195, 5.49418], [12.589409, 1.5195, 10.041707], [8.270512, 0.0, 1.162664], [11.720188, 0.0, 5.710191], [15.169864, 0.0, 10.257718], [0.902141, 1.5195, 1.162664], [4.351817, 1.5195, 5.710191], [7.801493, 1.5195, 10.257718], [9.915907, 0.0, 3.384862], [13.365583, 0.0, 7.932389], [16.815259, 0.0, 12.479916], [2.547535, 1.5195, 3.384862], [5.997211, 1.5195, 7.932389], [9.446887, 1.5195, 12.479916], [5.12799, 0.0, 3.600874], [8.577666, 0.0, 8.148401], [12.027342, 0.0, 12.695928], [12.496362, 1.5195, 3.600874], [15.946038, 1.5195, 8.148401], [4.658971, 1.5195, 12.695928], [14.860956, 0.0, 3.578687], [3.573889, 0.0, 8.126214], [7.023565, 0.0, 12.673741], [7.492584, 1.5195, 3.578687], [10.94226, 1.5195, 8.126214], [14.391936, 1.5195, 12.673741], [5.008453, 0.0, 0.016292], [8.458129, 0.0, 4.563819], [11.907805, 0.0, 9.111346], [12.376825, 1.5195, 0.016292], [1.089758, 1.5195, 4.563819], [4.539434, 1.5195, 9.111346], [13.177966, 0.0, 4.531235], [16.627642, 0.0, 9.078762], [5.340575, 0.0, 13.626289], [5.809594, 1.5195, 4.531235], [9.25927, 1.5195, 9.078762], [12.708946, 1.5195, 13.626289], [14.737211, 0.0, 1.708095], [3.450144, 0.0, 6.255622], [6.89982, 0.0, 10.803149], [7.368839, 1.5195, 1.708095], [10.818515, 1.5195, 6.255622], [14.268191, 1.5195, 10.803149], [3.449208, 0.0, 2.839431], [6.898884, 0.0, 7.386958], [10.34856, 0.0, 11.934485], [10.81758, 1.5195, 2.839431], [14.267256, 1.5195, 7.386958], [2.980189, 1.5195, 11.934485], [13.430783, 0.0, 14.791672], [16.855696, 0.0, 19.551388], [5.543866, 0.0, 24.311104], [6.530499, 1.5195, 14.626596], [9.955412, 1.5195, 19.386312], [13.380325, 1.5195, 24.146028], [8.845801, 0.0, 14.533773], [12.270714, 0.0, 19.293489], [15.695627, 0.0, 24.053205], [15.977932, 1.5195, 14.913081], [4.666102, 1.5195, 19.672797], [8.091015, 1.5195, 24.432513], [3.762114, 0.0, 14.988486], [7.187027, 0.0, 19.748202], [10.61194, 0.0, 24.507918], [11.122875, 1.5195, 14.936414], [14.547788, 1.5195, 19.69613], [17.972701, 1.5195, 24.455846], [5.624112, 0.0, 17.056392], [9.049025, 0.0, 21.816108], [12.473938, 0.0, 26.575824], [13.000094, 1.5195, 17.108464], [16.425007, 1.5195, 21.86818], [19.84992, 1.5195, 26.627896], [15.277169, 0.0, 17.511105], [18.702082, 0.0, 22.270821], [7.390252, 0.0, 27.030537], [8.145037, 1.5195, 17.131797], [11.56995, 1.5195, 21.891513], [14.994863, 1.5195, 26.651229], [10.692186, 0.0, 17.253206], [14.117099, 0.0, 22.012922], [17.542012, 0.0, 26.772638], [17.592471, 1.5195, 17.418282], [6.280641, 1.5195, 22.177998], [9.705554, 1.5195, 26.937714], [15.297601, 0.0, 13.685049], [3.985771, 0.0, 18.444765], [7.410684, 0.0, 23.204481], [8.206957, 1.5195, 13.575794], [11.63187, 1.5195, 18.33551], [15.056783, 1.5195, 23.095226], [8.825368, 0.0, 18.359829], [12.250281, 0.0, 23.119545], [15.675194, 0.0, 27.879261], [15.916012, 1.5195, 18.469084], [19.340925, 1.5195, 23.2288], [2.142071, 1.5195, 0.066787], [10.381764, 0.0, 15.453145], [13.806677, 0.0, 20.212861], [17.23159, 0.0, 24.972577], [17.642913, 1.5195, 15.579057], [6.331083, 1.5195, 20.338773], [9.755996, 1.5195, 25.098489], [13.741206, 0.0, 16.591734], [17.166119, 0.0, 21.35145], [5.854289, 0.0, 26.111166], [6.480057, 1.5195, 16.465822], [9.90497, 1.5195, 21.225538], [13.329883, 1.5195, 25.985254]]}, "structure_after_relaxing_A": {"symbols": ["O", "O", "O", "O", "O", "O", "O", "O", "O", "O", "O", "O", "O", "O", "O", "O", "O", "O", "O", "O", "O", "O", "O", "O", "O", "O", "O", "O", "O", "O", "O", "O", "O", "O", "O", "O", "Al", "Al", "Al", "Al", "Al", "Al", "Al", "Al", "Al", "Al", "Al", "Al", "Ga", "Ga", "Ga", "Ga", "Ga", "Ga", "Ga", "Ga", "Ga", "Ga", "Ga", "Ga", "O", "O", "O", "O", "O", "O", "O", "O", "O", "O", "O", "O", "O", "O", "O", "O", "O", "O", "O", "O", "O", "O", "O", "O", "O", "O", "O", "O", "O", "O", "O", "O", "O", "O", "O", "O", "In", "In", "In", "Al", "Al", "Al", "In", "In", "In", "Al", "Al", "Al", "Al", "Al", "Al", "Ga", "Ga", "Ga", "Al", "Al", "Al", "Ga", "Ga", "Ga"], "cell": [[14.736743, 0.0, 0.0], [0.0, 3.039, 0.0], [5.887024, 0.0, 27.921729]], "positions": [[3.264539, 0.0, 0.931898], [6.775139, 0.0, 5.516366], [10.222021, 0.0, 10.065442], [10.888083, 1.5195, 0.975406], [14.143511, 1.5195, 5.516366], [2.872904, 1.5195, 10.030216], [13.156997, 0.0, 0.820492], [1.771362, 0.0, 5.49418], [5.220239, 0.0, 10.065322], [5.582719, 1.5195, 0.902994], [9.139733, 1.5195, 5.49418], [12.57137, 1.5195, 10.033672], [8.048036, 0.0, 1.217808], [11.720188, 0.0, 5.710191], [15.174109, 0.0, 10.298561], [0.919678, 1.5195, 1.179963], [4.351817, 1.5195, 5.710191], [7.790727, 1.5195, 10.250677], [9.911662, 0.0, 3.34402], [13.365583, 0.0, 7.932389], [17.037735, 0.0, 12.424773], [2.558301, 1.5195, 3.391904], [5.997211, 1.5195, 7.932389], [9.42935, 1.5195, 12.462617], [5.12879, 0.0, 3.577259], [8.577666, 0.0, 8.148401], [11.928774, 0.0, 12.822089], [12.514401, 1.5195, 3.608909], [15.946038, 1.5195, 8.148401], [4.766309, 1.5195, 12.739587], [14.86375, 0.0, 3.577139], [3.573889, 0.0, 8.126214], [7.084489, 0.0, 12.710682], [7.476124, 1.5195, 3.612365], [10.94226, 1.5195, 8.126214], [14.197688, 1.5195, 12.667174], [4.923125, 0.0, -0.024108], [8.458129, 0.0, 4.563819], [11.893772, 0.0, 9.106399], [12.522779, 1.5195, -0.134804], [1.089758, 1.5195, 4.563819], [4.548012, 1.5195, 9.099531], [13.191999, 0.0, 4.536182], [16.627642, 0.0, 9.078762], [5.425903, 0.0, 13.666689], [5.801016, 1.5195, 4.543049], [9.25927, 1.5195, 9.078762], [12.562993, 1.5195, 13.777385], [14.762485, 0.0, 1.695816], [3.450144, 0.0, 6.255622], [6.913922, 0.0, 10.844337], [7.190599, 1.5195, 1.770381], [10.818515, 1.5195, 6.255622], [14.234605, 1.5195, 10.801401], [3.435106, 0.0, 2.798244], [6.898884, 0.0, 7.386958], [10.323286, 0.0, 11.946765], [10.851166, 1.5195, 2.84118], [14.267256, 1.5195, 7.386958], [3.158429, 1.5195, 11.8722], [13.483125, 0.0, 14.824708], [16.855696, 0.0, 19.551388], [5.539129, 0.0, 24.303114], [6.36568, 1.5195, 14.633393], [9.955412, 1.5195, 19.386312], [13.338797, 1.5195, 24.200431], [8.772139, 0.0, 14.642091], [12.270714, 0.0, 19.293489], [15.683918, 0.0, 24.042468], [16.12156, 1.5195, 14.891919], [4.666102, 1.5195, 19.672797], [8.096871, 1.5195, 24.441449], [3.99006, 0.0, 14.931519], [7.187027, 0.0, 19.748202], [10.582821, 0.0, 24.442521], [11.115299, 1.5195, 14.938733], [14.547788, 1.5195, 19.69613], [17.969346, 1.5195, 24.451833], [5.653232, 0.0, 17.121789], [9.049025, 0.0, 21.816108], [12.245993, 0.0, 26.632791], [13.00345, 1.5195, 17.112476], [16.425007, 1.5195, 21.86818], [19.857496, 1.5195, 26.625577], [15.288877, 0.0, 17.521842], [18.702082, 0.0, 22.270821], [7.463913, 0.0, 26.922219], [8.139181, 1.5195, 17.122861], [11.56995, 1.5195, 21.891513], [14.851235, 1.5195, 26.672391], [10.696923, 0.0, 17.261196], [14.117099, 0.0, 22.012922], [17.48967, 0.0, 26.739602], [17.633998, 1.5195, 17.363879], [6.280641, 1.5195, 22.177998], [9.870372, 1.5195, 26.930917], [15.357856, 0.0, 13.701467], [3.985771, 0.0, 18.444765], [7.423162, 0.0, 23.205175], [8.077586, 1.5195, 13.723895], [11.63187, 1.5195, 18.33551], [15.040802, 1.5195, 23.10126], [8.81289, 0.0, 18.359135], [12.250281, 0.0, 23.119545], [15.614939, 0.0, 27.862842], [15.931993, 1.5195, 18.46305], [19.340925, 1.5195, 23.2288], [2.271443, 1.5195, -0.081315], [10.365255, 0.0, 15.477885], [13.806677, 0.0, 20.21286], [17.216314, 0.0, 24.937242], [17.82064, 1.5195, 15.503334], [6.331083, 1.5195, 20.338772], [9.780512, 1.5195, 25.0885], [13.756482, 0.0, 16.627068], [17.166119, 0.0, 21.351449], [5.870798, 0.0, 26.086424], [6.45554, 1.5195, 16.47581], [9.90497, 1.5195, 21.225537], [13.152155, 1.5195, 26.060975]]}}, "run_times": ["r²SCAN relaxation of a strained layer in the DFT code (20 atoms): 27 s on 16 vCPUs (AMD EPYC).", "r²SCAN bands and permittivity of a strained layer in the DFT code (20 atoms): 119 s on 16 vCPUs (AMD EPYC).", "r²SCAN, HSE06, dielectric-dependent hybrid and spin–orbit levels of a strained layer in the DFT code (20 atoms): 31 s on 16 vCPUs (AMD EPYC).", "r²SCAN relaxation of a strained layer in the DFT code (20 atoms): 22 s on 16 vCPUs (AMD EPYC).", "r²SCAN bands and permittivity of a strained layer in the DFT code (20 atoms): 38 s on 16 vCPUs (AMD EPYC).", "r²SCAN, HSE06, dielectric-dependent hybrid and spin–orbit levels of a strained layer in the DFT code (20 atoms): 33 s on 16 vCPUs (AMD EPYC).", "r²SCAN relaxation of the superlattice (120 atoms): 72 s on 16 vCPUs (AMD EPYC)."]}